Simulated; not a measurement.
{"formula": "Sr6La2Al5Ta3O24", "space_group": "R-3m", "property": "band gap", "method": {"name": "HSE06, without phonons or spin–orbit coupling, but for the values that name the coupling", "program": "dft"}, "notes": ["Whether the gap is direct is left open, since the calculated cell is nearly 4 copies of a smaller one, whose bands it folds together.", "The change that spin–orbit coupling makes to the gap is from HSE06 made self-consistent with it."], "values": {"band_gap_eV": 5.05, "gap_type": null, "least_direct_gap_eV": null, "band_gap_with_spin_orbit_eV": 4.96}, "structure": {"cell": {"a": 5.466, "c": 53.711}, "sites": [["Sr", "6c", 0, 0, 0.06], ["Sr", "6c", 0, 0, 0.1877], ["Sr", "6c", 0, 0, 0.437], ["La", "6c", 0, 0, 0.3145], ["Al", "3a", 0, 0, 0], ["Al", "6c", 0, 0, 0.1246], ["Al", "6c", 0, 0, 0.3737], ["Ta", "3b", 0, 0, 0.5], ["Ta", "6c", 0, 0, 0.2504], ["O", "18h", 0.1636, 0.8364, 0.1453], ["O", "18h", 0.1645, 0.8355, 0.6467], ["O", "18h", 0.1637, 0.8363, 0.8959], ["O", "18h", 0.1647, 0.8353, 0.3944]], "relaxed_in": "r²SCAN", "starting_structure": "a calculated one from the Materials Project"}, "ground_state": {"method": "r²SCAN", "program": "dft", "energy_above_hull_meV_per_atom": 9, "band_gap_eV": 4.04, "band_gap_with_spin_orbit_eV": 3.94, "magnetic_order": "none"}, "notes_on_the_results": {"on_the_method": {"known_error": "In our tests on 35 oxides of early transition metals to which it gave over 4 eV, HSE06's gap was always wider than the measured one, mostly an edge of absorption, by 1.0 eV on average."}}, "run_times": {"this_property": ["HSE06 single point with band energies (40 atoms, 16 k-points, bands at 2 k-points): 44 s on 16 vCPUs (AMD EPYC).", "HSE06 single point (40 atoms, 16 k-points): 25 s on 16 vCPUs (AMD EPYC).", "HSE06+SOC single point (40 atoms, 16 k-points): 1.7 min on 32 vCPUs (AMD EPYC).", "Together these used 73 vCPU-minutes."]}}